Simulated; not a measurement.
{"formula": "Zr3MnRh2", "space_group": "Cmmm", "property": "relaxed structure and formation energy", "method": {"name": "r²SCAN", "program": "dft", "known_error": "On magnetic metals in our tests, it missed measured formation enthalpies by 0.08 eV per atom and volumes by 2% on average. Its competing phases and elements may have used any of our builds. Put on one zero, their energies agreed within 0.13 meV per atom in nine of ten, but about one magnetic run in fifty ended in another state."}, "notes": ["A learned potential took the relaxation's first steps, and DFT finished it. No distortion of lower symmetry was looked for, except any that an order of spins or orbitals brings, so the crystal may be unstable against one.", "The hull is built from a list of measured and predicted phases of these elements, in the same method. Most of those were relaxed by a learned potential and then loosely by DFT, which in a few left the potential's cell as it was.", "In our tests the cohesive energies of 22 transition metals missed by 0.4 eV per atom on average, and a compound carries its elements' errors in proportion.", "The states at the Fermi level are averaged over about 0.1 eV.", "A label such as Zr1 counts that element's sites, in the structure's order.", "The formation energy is relative to ω-Zr (lower in r²SCAN than its usual form), antiferromagnetic δ-Mn (lower in r²SCAN than its usual form) and fcc Rh.", "Our list of phases has no other structure of this formula, so none was compared.", "r²SCAN can give a metal moments that are too large, or that the real one lacks, and can choose the wrong order."], "structure": {"cell": {"a": 4.598, "b": 13.97, "c": 6.666}, "sites": [["Zr", "4k", 0, 0, 0.2496], ["Zr", "8n", 0, 0.3347, 0.2537], ["Mn", "4i", 0, 0.1792, 0], ["Rh", "2b", 0.5, 0, 0], ["Rh", "2c", 0.5, 0, 0.5], ["Rh", "4j", 0, 0.1644, 0.5]], "relaxed_in": "r²SCAN", "before_relaxation": {"source": "a calculated one from the Alexandria database", "space_group": "Cmmm", "cell": {"a": 4.602, "b": 13.815, "c": 6.559}, "sites": [["Zr", "4k", 0, 0, 0.2464], ["Zr", "8n", 0, 0.3305, 0.2423], ["Mn", "4i", 0, 0.1664, 0], ["Rh", "2b", 0.5, 0, 0], ["Rh", "2c", 0.5, 0, 0.5], ["Rh", "4j", 0, 0.1655, 0.5]]}}, "values": {"formation_energy_eV_per_atom": -0.554, "energy_above_hull_meV_per_atom": 72, "cohesive_energy_eV_per_atom": 5.75, "band_gap_eV": 0.0, "states_at_fermi_level_per_eV_per_atom": 0.85, "unenhanced_sommerfeld_coefficient_mJ_per_K2_per_mol_of_atoms": 2.01, "density_g_per_cm3": 8.29, "volume_Å3_per_atom": 17.84, "magnetic_order": "ferromagnetic", "kind_of_order_is_decided_in_this_method": true, "net_moment_μB_per_formula_unit": 2.37, "dimensions_of_bonding": 3, "is_polar": false, "nearest_neighbours_Å": {"Zr–Mn": 2.75, "Zr–Rh": 2.83}, "neighbours": {"Zr1": "6 Rh at 2.84 Å, 2 Mn at 3.01 Å and 6 Zr (4 at 3.26, 1 at 3.33 and 1 at 3.34 Å)", "Zr2": "3 Mn (1 at 2.75 and 2 at 2.86 Å), 5 Rh (3 at 2.83, 1 at 2.86 and 1 at 2.89 Å) and 6 Zr at 3.26 to 3.38 Å", "Mn": "8 Zr (2 at 2.75, 4 at 2.86 and 2 at 3.01 Å), 2 Mn at 3.03 Å and 4 Rh (2 at 3.34 and 2 at 3.40 Å)", "Rh1": "8 Zr (4 at 2.84 and 4 at 2.86 Å) and 2 Rh at 3.33 Å", "Rh2": "8 Zr (4 at 2.83 and 4 at 2.84 Å) and 6 Rh (4 at 3.25 and 2 at 3.33 Å)", "Rh3": "8 Zr (4 at 2.83, 2 at 2.84 and 2 at 2.89 Å), 4 Rh (2 at 3.25 and 2 at 3.32 Å) and 2 Mn at 3.34 Å"}, "lowest_mixture_of_other_formulas": [{"formula": "ZrRh", "space_group": "Pnma", "share_of_atoms": 0.542, "formation_energy_eV_per_atom": -0.871, "structure_is_from": "the Materials Project"}, {"formula": "ZrMn2", "space_group": "P6_3/mmc", "share_of_atoms": 0.25, "formation_energy_eV_per_atom": -0.171, "structure_is_from": "the Materials Project"}, {"formula": "Zr7Rh3", "space_group": "P6_3mc", "share_of_atoms": 0.208, "formation_energy_eV_per_atom": -0.532, "structure_is_from": "Alexandria"}], "energy_above_that_mixture_meV_per_atom": 72}, "run_times": {"relaxation_and_ground_state": ["The learned potential PET-OMat, first guess at the structure, which DFT may not use (12 atoms): 13 s on 4 vCPUs (AMD EPYC).", "r²SCAN single point, 8 runs: from 11 s (12 atoms, 216 k-points, light settings) to 53 s (24 atoms, 24 k-points, spin-polarised) on 4 vCPUs, summing to 3.4 min.", "r²SCAN single point, 20 runs (spin-polarised): from 12 s (12 atoms, 216 k-points, light settings) to 95 s (24 atoms, 216 k-points) on 16 vCPUs, summing to 11 min.", "r²SCAN relaxation, 7 runs: from 9 s (12 atoms, 192 k-points, 5 steps) to 81 s (24 atoms, 81 k-points, spin-polarised, 10 steps) on 16 vCPUs, summing to 5.4 min.", "r²SCAN single point (12 atoms, 192 k-points, spin-polarised, light settings): 25 s on 16 vCPUs (AMD EPYC).", "r²SCAN single point with band energies (12 atoms, 432 k-points, bands at 188 k-points, spin-polarised): 32 s on 16 vCPUs (AMD EPYC).", "Together these used 4.9 vCPU-hours."]}}